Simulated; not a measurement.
{"formula": "V6Mn5Co", "space_group": "Immm", "property": "magnetic ground state among collinear orders", "method": {"name": "r²SCAN", "program": "dft", "known_error": "On metals of V to Ni other than oxides and halides in our tests, it told rightly whether a magnet has a net moment or is an antiferromagnet in 82 of 96, made strong magnets' net moments 14% too large on average, and gave moments to 13 of 22 that have no magnetic order. Its competing phases and elements may have used any of our builds. Put on one zero, their energies agreed within 0.13 meV per atom in nine of ten, but about one magnetic run in fifty ended in another state."}, "notes": ["The moments are spins alone, and a site's is that within a sphere whose radius is about 0.4 of its atom's shortest bond.", "A label such as V1 counts that element's sites, in the structure's order.", "The polarisation is averaged over about 0.1 eV.", "Moments that are too large can reverse the polarisation's sign, as they do in iron.", "r²SCAN puts the magnetic metals Cr, Fe and Co too low in energy beside many of their compounds, so one that has been made can seem unstable, most of all where that element is among its competing phases.", "In our tests r²SCAN made most magnetic metals' net moments too large, a few by over half. A weak moment can be several times too large, and even a large one may not be real.", "r²SCAN's large moments on V made several metals' volumes over 5% too large in our tests."], "caution": "Some of these results are doubtful; see the notes after them.", "values": {"magnetic_order": "ferrimagnetic", "kind_of_order_is_decided_in_this_method": false, "net_moment_μB_per_formula_unit": 1.33, "magnetisation_T": 0.1, "site_moments_μB": {"V1": 1.65, "V2": 1.74, "Mn1": -2.27, "Mn2": -2.51, "Mn3": -2.35, "Co": 0.91}, "spin_polarisation_at_fermi_level_percent": 15, "list_of_orders": [{"order": "the ground state's order (spins opposed in all of the Mn3–V1 pairs at 2.52 Å, none of the Co–V2 pairs at 2.54 Å and all of the Mn2–V2 pairs at 2.55 Å)", "energy_meV_per_magnetic_atom": 0}, {"order": "Mn and Co opposed to V (spins opposed in all of the Mn3–V1 pairs at 2.52 Å, all of the Co–V2 pairs at 2.54 Å and all of the Mn2–V2 pairs at 2.55 Å) (1.8 μB on Co)", "energy_meV_per_magnetic_atom": 5.8}, {"order": "spins opposed in all of the Mn3–V1 pairs at 2.52 Å, none of the Co–V2 pairs at 2.54 Å and 2/3 of the Mn2–V2 pairs at 2.55 Å (0.6 to 0.9 μB on V, 0.8 to 1.3 μB on Mn and 1.5 μB on Co)", "energy_meV_per_magnetic_atom": 102}]}, "structure": {"cell": {"a": 4.158, "b": 5.905, "c": 12.482}, "sites": [["V", "4g", 0, 0.2514, 0], ["V", "8l", 0, 0.2491, 0.3344], ["Mn", "2b", 0, 0.5, 0.5], ["Mn", "4i", 0, 0, 0.1673], ["Mn", "4j", 0.5, 0, 0.3355], ["Co", "2c", 0.5, 0.5, 0]], "relaxed_in": "r²SCAN", "starting_structure": "a calculated one from the Alexandria database"}, "ground_state": {"method": "r²SCAN", "program": "dft", "energy_above_hull_meV_per_atom": 43}, "notes_on_the_results": {"notes": ["By their coarse meshes of k-points, the list's energies can be several meV off.", "The magnetic order is undecided, since the lowest states are too close to rank with confidence. One of them has a net moment of 2.2 μB per formula unit, and the values are for another. Spins are opposed in all of the Mn3–V1 pairs at 2.52 Å and in none of the Co–V2 pairs at 2.54 Å.", "This is the lowest state found from 70 collinear starts. The list's distances and energies, per V or Mn or Co atom, are from rougher runs with fewer k-points, on the structure relaxed from parallel spins. Some spins of a parallel start turned over by themselves, so there is no relaxed parallel state to compare with. The list leaves out the state without moments, which lies at +157."]}}